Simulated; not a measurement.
{"formula": "SrLaAuS3", "space_group": "Cmcm", "property": "Bader charges", "method": {"name": "r²SCAN, with Bader's analysis of the density", "program": "our DFT code", "known_error": "In our tests on over 100 crystals, our DFT code's and VASP's mean charges of an element differed by 0.01 e in the median, and by about 0.3 e at most, in perchlorates, where our DFT code's match a calculation with all the electrons."}, "notes": ["Sites are numbered by element in the order of the structure's list, and are given only where an element's atoms differ by 0.05 e or more.", "A Bader charge is not an oxidation state: in a salt it's usually smaller, and in an alloy it also counts how the atoms share the space.", "Our own script averages the atoms' charges, and gives any maximum of the density on a bond between two like atoms of a non-metal or metalloid to those atoms.", "The values leave out spin–orbit coupling.", "The remaining notes are on the crystal's structure and ground state.", "The gap in r²SCAN is typically 20 to 30% too narrow, by our tests."], "structure": {"cell": {"a": 4.126, "b": 13.342, "c": 10.78}, "sites": [["Sr", "4c", 0, 0.2474, 0.25], ["La", "4a", 0, 0, 0], ["Au", "4c", 0, 0.5282, 0.25], ["S", "4c", 0, 0.9107, 0.25], ["S", "8f", 0, 0.3559, 0.569]], "relaxed_in": "r²SCAN", "starting_structure": "a calculated one from the Open Quantum Materials Database"}, "values": {"mean_charges_e": {"Sr": 1.57, "La": 1.89, "Au": -0.11, "S": -1.12}, "charges_of_unlike_sites_e": {"S1": -1.08, "S2": -1.14}, "mean_basin_volumes_Å3": {"Sr": 19.4, "La": 20.4, "Au": 22.8, "S": 28.6}}, "ground_state": {"method": "r²SCAN", "program": "our DFT code", "energy_above_hull_meV_per_atom": 77, "magnetic_order": "none"}, "run_times": {"this_property": ["Our DFT code, r²SCAN single point with Bader charges (12 atoms, 144 k-points): 19 s on 4 vCPUs (AMD EPYC)."]}}